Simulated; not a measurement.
{"formula": "CaLaPt", "space_group": "Amm2", "property": "optical response and colour of a metal", "method": {"name": "r²SCAN", "program": "dft", "known_error": "In our tests on 21 metals, its reflectance near 633 nm missed the measured one by 4 percentage points in the median, but by 19 to 28 in copper, TiN and AuAl₂, and in an earlier test by 38 in VN."}, "notes": ["The spectrum is that of independent particles, without local fields or spin–orbit coupling. The free electrons' damping isn't calculated, but taken as 0.1 eV. The transitions between bands are smeared by 0.1 eV, and their lifetimes, which would smooth peaks and dips, are left out.", "A reflectance is a flat surface's at normal incidence, and the colour is that of its mirror reflection in daylight. They and ε are means over polarisations. The film is free-standing and has that mean ε, and the sunlight is AM1.5G. The sphere is far smaller than the wavelength, and a value for a range is a mean over photon energy.", "r²SCAN misplaces the f levels of La, so the transitions from or to them are unreliable.", "The lowest plasmon is taken as the first energy at which ε₁ rises through zero with an ε₂ under 2, or under 5 if that zero is sharp. The strongest peak of energy loss can lie far higher. Over 8 eV ε₁ often grazes zero, so the plasmon can be many eV wide, and another zero could have counted. Its energy hasn't been tested against measurement."], "caution": "The crystal's structure or ground state is in some doubt; see the notes after the results.", "structure": {"cell": {"a": 4.415, "b": 3.843, "c": 11.106}, "sites": [["Ca", "2a", 0, 0, 0], ["La", "2b", 0.5, 0, 0.2587], ["Pt", "2a", 0, 0, 0.727]], "relaxed_in": "r²SCAN", "starting_structure": "a calculated one from the Alexandria database"}, "values": {"unscreened_plasma_energy_of_free_electrons_eV": 3.7, "least_unscreened_plasma_energy_over_polarisations_eV": 2.61, "polarisation_of_plasmon_and_onset": "along a", "lowest_plasmon_eV": 11.04, "interband_onset_eV": null, "reflectance_percent": {"450 nm": 35, "550 nm": 49, "633 nm": 58, "650 nm": 59}, "permittivity_at_633_nm": {"ε1": -6.2, "ε2": 12}, "interband_ε2": {"0.5 eV": 30, "0.75 eV": 34, "1 eV": 28, "1.25 eV": 20, "1.5 eV": 16, "2 eV": 11, "3 eV": 8.1, "5 eV": 6.6}, "plasmonic_quality_−ε1/ε2_at_633_nm": 0.52, "colour_CIELAB": {"L*": 75, "a*": 3, "b*": 14, "C*": 15}, "sunlight_absorbed_by_an_opaque_piece_percent": 46, "daylight_through_a_10_nm_film_percent": 44, "width_of_hyperbolic_range_eV": 0.0, "absorption_of_a_small_sphere_in_water_um2_per_um3": {"400 to 700 nm": 28, "700 to 1350 nm": 7.2}, "mean_interband_ε2_from_800_to_2500_nm": 26}, "ground_state": {"method": "r²SCAN", "program": "dft", "energy_above_hull_meV_per_atom": 71, "magnetic_order": "none"}, "notes_on_the_results": {"notes": ["The free electrons' plasma energy is 3.70 eV (4.3 along a, 4.0 along b and 2.6 along c). The plasmon is given for light polarised along a, where the crystal conducts best. That polarisation's ε₁ first rises through zero at 1.47 eV, but with an ε₂ of 14 that is too damped to count as a plasmon. The lowest zero that is sharp, or has little loss, is the plasmon at 11.04 eV.", "Up to 8 eV, the mean ε₂ of the transitions between bands has local peaks of 35 at 0.7 eV and 9.1 at 3.6 eV. For light polarised along a, the ε₂ of the transitions between bands is already over 1 at 0.3 eV, the lowest energy that is looked at, so no onset is given. A clear window, in which it stays under 1 just above the plasmon, is looked for only where the plasmon lies under 5 eV.", "At 633 nm, depending on the polarisation, it reflects 60% along a, 58% along b and 57% along c, a contrast of 3 points.", "Between 0.5 and 5 eV, a small sphere of it in water absorbs with its most prominent peak at 2.56 eV, where its cross-section for each volume is 35 μm² per μm³ and ε is −2.1 + 5.0i for the polarisation that absorbs most. By 5 eV that cross-section has risen further, to 70. The sphere's plasmon needs ε₁ near −3.5 and a small ε₂.", "From 3.46 eV to 5.00 eV, ε₁ is negative for one polarisation and positive for another, and that is the widest of several such stretches. But to count as hyperbolic it has to be larger in size than ε₂ in both, and no such range is 0.05 eV wide. Within that stretch it comes nearest at 3.78 eV, where ε is −1.7 + 8.7i along a, −3.0 + 9.5i along b and 1.5 + 4.9i along c.", "The remaining notes are on the crystal's structure and ground state.", "Another structure of this formula, one from Alexandria in space group P4/mmm, lies 63 meV per atom below the crystal."]}, "run_times": {"this_property": ["r²SCAN single point with independent-particle optics (3 atoms, 648 k-points, 324-point k-mesh for the optics, 69 bands, k·p interpolation between the k-points): 81 s on 4 vCPUs (Intel Xeon)."]}}